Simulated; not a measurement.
{"formula": "Au2GaBi", "space_group": "Pmmn", "property": "plasma frequency and Fermi velocity", "method": {"name": "r²SCAN", "program": "The DFT code and BoltzTraP2 26.3.1", "known_error": "In our tests on 28 metals, its plasma frequencies missed the measured ones by 13% in the median and were mostly too high, most of all in the magnets Fe and FeSn, at 1.7 and 2.6 times the measured."}, "notes": ["BoltzTraP2 interpolated the bands from 507 irreducible k-points. The sums over the Fermi surface are at 300 K, without spin–orbit coupling. The plasma frequency is Drude's, unscreened. All electrons are taken to have one mean free path λ, which isn't calculated. Correlations that make electrons heavier are left out."], "values": {"plasma_frequency_eV": 5.89, "rms_fermi_velocity_1e5_m_per_s": 9.03, "resistivity_times_mean_free_path_1e-16_ohm_m2": 13.7, "lowest_plasma_frequency_eV": 5.46, "highest_plasma_frequency_eV": 6.39, "resistivity_times_mean_free_path_along_best_axis_1e-16_ohm_m2": 12.0, "resistivity_times_mean_free_path_along_worst_axis_1e-16_ohm_m2": 14.9}, "structure": {"origin_choice": 2, "cell": {"a": 4.158, "b": 5.557, "c": 7.697}, "sites": [["Au", "4e", 0.25, 0.503, 0.2095], ["Ga", "2a", 0.25, 0.25, 0.9184], ["Bi", "2b", 0.25, 0.75, 0.5773]], "relaxed_in": "r²SCAN", "starting_structure": "a calculated one from the Alexandria database"}, "ground_state": {"method": "r²SCAN", "program": "dft", "energy_above_hull_meV_per_atom": 26, "magnetic_order": "none"}, "notes_on_the_results": {"notes": ["The plasma frequency is 6.39 eV along a, 5.78 along c and 5.46 along b, with a root mean square of 5.89. On their own k-mesh, these sums have 0.36 states per eV and atom at the Fermi level.", "The resistivity times λ is 12.0 × 10⁻¹⁶ Ω m² along a, 14.8 along c and 14.9 along b, with a harmonic mean of 13.7."]}, "run_times": {"this_property": ["r²SCAN single point with band energies (8 atoms, 240 k-points, bands at 84 k-points): 16 s on 4 vCPUs (AMD EPYC).", "r²SCAN single point with band energies, 4 runs (8 atoms, 240 k-points): from 9 s (bands at 210 k-points) to 13 s (bands at 507 k-points) on 16 vCPUs (AMD EPYC), summing to 47 s.", "BoltzTraP2, band interpolation and Boltzmann transport, 3 runs (8 atoms, 5 bands): from 9 s (84 irreducible k-points) to 11 s (210 irreducible k-points) on 4 vCPUs (AMD EPYC), summing to 30 s.", "Together these used 16 vCPU-minutes."]}}